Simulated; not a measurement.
{"formula": "EuCoOS", "space_group": "P6_3mc", "property": "Mössbauer parameters", "of": {"nucleus": "151Eu"}, "method": {"name": "r²SCAN", "program": "dft", "known_error": "In our tests its isomer shifts missed 26 measured ones by 1.3 mm/s on average, of a range of 14."}, "notes": ["The parameters are for atoms at rest. Velocities are for the γ ray of 21.54 keV. The coupling is eQVzz, for the ground level's tabulated quadrupole moment Q of +903 mb (Stone, IAEA, INDC(NDS)-0833, 2021).", "The isomer shift is against EuF₃, from the density at the nucleus by a straight line that is fitted to the measured shifts of 26 sites. It spreads the shifts of Eu(II) about half as widely again as they are measured. For Eu(III) it has held only in oxides and a fluoride. Beside Cl and Br, r²SCAN left that ion partly divalent, and its shift 4 mm/s too low. We haven't compared this nucleus's calculated couplings with measured ones.", "Spin–orbit coupling is left out, which can move the gradients at and beside Eu. In our tests it moved some heavy elements' by next to nothing, and Bi's in Bi₂Se₃ by over half.", "The gradients are those of the magnetic state, whose order, uneven filling of the orbitals or slight distortion can give a site a gradient or an asymmetry that the structure's symmetry forbids.", "In a metal, Eu that is really trivalent or of intermediate valence can come out too nearly divalent, with a shift that is several mm/s too low.", "The remaining notes are on the crystal's structure and ground state.", "r²SCAN can make the volume of a compound of divalent Eu 5% too small.", "r²SCAN can give a metal moments that are too large, or that the real one lacks, and can choose the wrong order."], "caution": "The crystal's structure or ground state is in some doubt; see the notes after the results.", "structure": {"cell": {"a": 3.851, "c": 10.724}, "sites": [["Eu", "2b", "1/3", "2/3", 0], ["Co", "2a", 0, 0, 0.2405], ["O", "2a", 0, 0, 0.0652], ["S", "2b", "1/3", "2/3", 0.3079]], "relaxed_in": "r²SCAN", "starting_structure": "a calculated one from the Open Quantum Materials Database"}, "values": {"sites": {"Eu": {"isomer_shift_mm_per_s": -7.6, "quadrupole_coupling_mm_per_s": null}}}, "ground_state": {"method": "r²SCAN", "program": "dft", "energy_above_hull_meV_per_atom": 0, "magnetic_order": "ferrimagnetic"}, "notes_on_the_results": {"notes": ["At Eu the calculation gives a quadrupole coupling eQVzz of +22.10 mm/s, from Vzz = +17.6 along c and η = 0, with Vzz in 10²¹ V/m².", "No quadrupole coupling is given as a value, since the f shell isn't half full, and this calculation can't be relied on for which of its orbitals are filled.", "No hyperfine field is given, since in our tests at Eu and Gd its contact part was 3 to 8 times the whole measured field.", "The remaining notes are on the crystal's structure and ground state.", "r²SCAN puts europium's filled 4f states too high, which often closes a gap, and then makes its magnetic order unreliable. In that functional the crystal's electrons nearly fill whole bands, so the real one may well be a semiconductor."]}, "run_times": {"this_property": ["r²SCAN single point with electric field gradients, 2 runs (8 atoms, spin-polarised): 89 s (1,734 k-points) and 2.8 min (3,528 k-points) on 16 vCPUs (Intel Xeon)."]}}